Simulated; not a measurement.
{"formula": "ZnV2O6", "space_group": "C2/m", "property": "electric field gradients and quadrupole couplings", "method": {"name": "r²SCAN", "program": "dft", "known_error": "In our tests on 74 crystals, 83 quadrupole couplings of various elements lay typically 10% from the measured ones, and within 25% four times in five, though small ones can be far off."}, "notes": ["The gradients are for atoms at rest. Vzz is the tensor's principal value of largest size. A coupling is the size of eQVzz/h, for the isotope's tabulated quadrupole moment Q (Stone, IAEA, INDC(NDS)-0833, 2021). A site's number counts its element's sites in the structure's order.", "The remaining notes are on the crystal's structure and ground state.", "A measured crystal that otherwise matches it is reported with a distortion to a lower symmetry, which the calculated one lacks.", "In our tests on thirteen oxides of pentavalent V, the gap in r²SCAN was from 13% narrower than the measured one to 30% wider, and more often wider."], "values": {"sites": {"Zn": {"Vzz_1e21_V_per_m2": -8.2, "asymmetry": 0.49, "isotope": "67Zn", "quadrupole_coupling_size_MHz": 24.2, "highest_NQR_line_MHz": 6.95}, "V": {"Vzz_1e21_V_per_m2": 5.19, "asymmetry": 0.43, "Vzz_axis": "at 23° to its shortest bond (to O)", "isotope": "51V", "quadrupole_coupling_size_MHz": 6.53, "highest_NQR_line_MHz": 1.37}, "O1": {"Vzz_1e21_V_per_m2": -2.95, "asymmetry": 0.68, "isotope": "17O", "quadrupole_coupling_size_MHz": 1.83, "highest_NQR_line_MHz": 0.51}, "O2": {"Vzz_1e21_V_per_m2": 5.06, "asymmetry": 0.49, "isotope": "17O", "quadrupole_coupling_size_MHz": 3.13, "highest_NQR_line_MHz": 0.9}, "O3": {"Vzz_1e21_V_per_m2": -3.91, "asymmetry": 0.32, "isotope": "17O", "quadrupole_coupling_size_MHz": 2.42, "highest_NQR_line_MHz": 0.712}}}, "structure": {"cell": {"a": 9.264, "b": 3.478, "c": 6.633, "beta": 110.33}, "sites": [["Zn", "2a", 0, 0, 0], ["V", "4i", 0.1959, 0, 0.6607], ["O", "4i", 0.0379, 0, 0.7276], ["O", "4i", 0.3058, 0, 0.4324], ["O", "4i", 0.3458, 0, 0.8887]], "relaxed_in": "r²SCAN", "starting_structure": "a calculated one from the Alexandria database"}, "ground_state": {"method": "r²SCAN", "program": "dft", "energy_above_hull_meV_per_atom": 4, "magnetic_order": "none"}, "notes_on_the_results": {"notes": ["By Löwdin's projections, V's d orbitals hold 3.21 electrons, and dxy + dx²−y² − (dxz + dyz)/2 − dz² is +0.02, with z along the axis of Vzz. These counts move charge from anions to cations, so they compare only between sites with like neighbours, and to about 0.03 electron. A positive imbalance makes Vzz more positive, but uneven p orbitals, which aren't counted, often outweigh it."]}, "run_times": {"this_property": ["r²SCAN single point with electric field gradients (9 atoms, 480 k-points): 16 s on 4 vCPUs (AMD EPYC).", "r²SCAN single point (9 atoms, 480 k-points): 20 s on 4 vCPUs (AMD EPYC).", "Together these used 2.4 vCPU-minutes."]}}